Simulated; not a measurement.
{"film": "amorphous SiO₂ with one OH group to six Si", "guest": "Ga", "method": "Plane-wave PAW DFT in our DFT code, at Γ, in fixed periodic cells with one added atom of the guest. Many starts were proposed by a learned potential, and r²SCAN found every structure here, with a cutoff of 330 eV, coarse grids and a held total spin. Energies are single points at those structures, with a free spin and the program's search for lower electronic states, in r²SCAN, r²SCAN+rVV10 and PBEsol at 570 eV, and in HSE06 and DD-PBE0 at 510 eV. (The cutoffs are smooth, and the program's warnings quote their upper ends, 10% higher.) Another method may prefer another site, spin or path than r²SCAN's. DD-PBE0 is PBE0 with 1/ε∞ of exact exchange, here 0.47. A full shell with a wide gap was tested for a magnetic state only in r²SCAN. There is no spin–orbit coupling, and no thermal or zero-point term. A cell's highest filled and lowest empty Kohn–Sham levels are given where they lie at the guest, shifted for its images, which can put them outside the gap.", "cells": "The film is modelled by 5 periodic cells, with no surface, which were chosen from 12 for a low energy and a wide gap. Each was built from chosen groups, with no dangling bond, by Wooten, Winer and Weaire's bond switching on our own rough springs, at a chosen 2.15 g/cm³, so its chemistry is assumed, and a deposited film has more defects. The learned potential PET-MAD-S 1.6 then relaxed each, with or without a brief anneal, and kept whichever of 60 or more local disturbances lowered it, and r²SCAN+rVV10 relaxed it to zero stress. This record uses 3 of them.", "check_against_measurements": "We found no measured energy of solution or charge level to check these against. Ten ions' bonds in silica, two silicate glasses and As₂Se₃ were a mean of 3.7% from those in X-ray absorption, and mostly too long, which missed our mark of 3%. The measured ions have compensating charges nearby, which these lack, and six are in a glass of another composition.", "known_errors": "Cells scatter by a median 0.14 eV, and in 10 trials another seed's first search moved the stablest energy by a mean of 0.15 eV (each about 6% of a typical one), and at worst by 0.65 eV. In cells four times as large, 9 energies at charge +1 moved by a mean of 0.02 eV (about 1%), 16 at +2 by 0.10 eV (2%), and 10 at higher charges by 0.25 eV (5%), and at worst by 0.53 eV. About a tenth of charged sites have a potential that is centred away from the guest, and can be further off. VASP's r²SCAN, at the same structures, differed from 21 energies of solution by a mean of 0.04 eV (1.5%). A search twice as hard found a site over 0.1 eV lower for 16 of 81 charges, and ended that much higher for 3. Real films have rarer and deeper sites, and other defects, than a few small cells do, and their density may differ.", "film_alone": {"atoms_in_a_cell": {"Si": 36, "O": 75, "H": 6}, "density_g_per_cm3": 2.2, "r²SCAN_permittivity_at_Γ_as_a_median_of_three_cells": {"static": 3.94, "optical": 2.13}, "gap_at_Γ_eV": {"r²SCAN": 6.36, "r²SCAN+rVV10": 6.23, "PBEsol": 5.64, "HSE06": 7.5, "DD-PBE0": 10.59}}, "definitions": "An energy of solution is that of moving one atom from its own crystal (orthorhombic (α) Ga, relaxed in each semilocal method on a dense mesh), or from the vacuum, to the lowest site found in a cell. Any electrons go to or from the middle of that method's gap. A real contact sets another Fermi level, and each eV higher adds the charge × 1 eV, so a negative energy needn't mean that the metal dissolves. A charge is the whole cell's, and needn't be the guest's oxidation state. Its images are corrected by Kumagai and Oba's scheme. Charges from 0 to +3 were tried. A learned potential relaxed over 100 starts in a cell, in its voids and its bonds, and at each charge r²SCAN relaxed the lowest few and some others. The guest replaces no atom, so a slow reaction with the film could end lower. A charge has values only if r²SCAN leaves no loose electron, hole or spin in the film in at least half of the cells, though the film's own bonds may take up or give a pair of electrons. A level under 0 or over the gap lies in a band. Two of the film's atoms count as bonded up to 0.33 Å over their covalent radii's sum, unless both are Si, Ge, B or P and they share two or more N, O or C neighbours. A bond is listed as broken or made only if their distance also changes by over 0.5 Å, and a metal's contacts with metals, Si or Ge aren't listed.", "stablest_charge_at_mid-gap": {"r²SCAN": "+1", "r²SCAN+rVV10": "+1", "PBEsol": "+1", "HSE06": "+1", "DD-PBE0": "+1"}, "its_mean_energy_of_solution_eV": {"from_its_crystal": {"r²SCAN": 0.57, "r²SCAN+rVV10": 0.44, "PBEsol": 0.62}, "from_the_free_atom": {"r²SCAN": -2.27, "r²SCAN+rVV10": -2.59, "PBEsol": -2.45, "HSE06": -2.37, "DD-PBE0": -2.77}}, "references'_moments_μB": {"the_free_atom": 1.0}, "mean_charge_levels_over_the_valence_edge_eV": {"r²SCAN": {"+3/+1": 0.57, "+1/0": 4.33}, "r²SCAN+rVV10": {"+3/+1": 0.58, "+1/0": 4.31}, "PBEsol": {"+3/+1": 0.32, "+1/0": 4.25}, "HSE06": {"+3/+1": 1.44, "+1/0": 5.46}, "DD-PBE0": {"+3/+1": 3.42, "+1/0": 7.31}}, "methods_agree_on": {"the_stablest_charge": true, "the_sign_from_its_crystal": true, "the_sign_from_the_free_atom": true}, "by_charge": {"0": {"mean_from_its_crystal_eV": {"r²SCAN": 1.71, "r²SCAN+rVV10": 1.63, "PBEsol": 2.05}, "mean_from_the_free_atom_eV": {"r²SCAN": -1.12, "r²SCAN+rVV10": -1.4, "PBEsol": -1.02, "HSE06": -0.66, "DD-PBE0": -0.76}, "r²SCAN_lowest_sites": {"cell 1": {"from_its_crystal_eV": 1.78, "film's_bonds_changed": {"broken": {"O–H": 1}}, "neighbours_Å": "H 1.59, O 1.85, O 2.09", "guest's_Bader_charge_e": 1.14, "cell's_moment_μB": 1.0, "guest's_Hirshfeld_moment_μB": 0.61, "highest_filled_level": {"over_the_film's_valence_edge_eV": 3.24, "share_on_the_guest": 0.54}, "lowest_empty_level": {"over_the_film's_valence_edge_eV": 5.14, "share_on_the_guest": 0.52}, "atoms_within_3.6_Å_of_the_guest_xyz": "H -0.60 1.42 0.39; O -0.51 -1.34 1.16; O 1.70 0.37 1.16; H 1.41 1.09 1.76; H -1.73 1.34 1.55; O 1.52 -2.10 -1.44; Si -1.78 -2.06 1.79; O -2.46 0.93 2.05; O -1.02 -2.80 -1.64; Si 3.03 -0.48 1.64; O -3.46 0.58 -0.36; O 1.09 3.19 -1.14"}, "cell 2": {"from_its_crystal_eV": 1.59, "film's_bonds_changed": {"broken": {"O–H": 1}}, "neighbours_Å": "H 1.59, O 1.82", "guest's_Bader_charge_e": 1.07, "cell's_moment_μB": 1.0, "guest's_Hirshfeld_moment_μB": 0.6, "highest_filled_level": {"over_the_film's_valence_edge_eV": 2.98, "share_on_the_guest": 0.54}, "lowest_empty_level": {"over_the_film's_valence_edge_eV": 4.99, "share_on_the_guest": 0.52}, "atoms_within_3.6_Å_of_the_guest_xyz": "H -1.00 0.47 1.14; O -0.24 -1.76 -0.42; O 2.34 -0.65 1.44; Si -0.01 -3.26 0.02; O 1.05 2.31 2.07; O 3.22 0.38 -0.75; H 2.33 -1.29 2.17"}, "cell 3": {"from_its_crystal_eV": 1.77, "film's_bonds_changed": {"broken": {"O–H": 1}}, "neighbours_Å": "H 1.57, O 1.84", "guest's_Bader_charge_e": 1.08, "cell's_moment_μB": 1.0, "guest's_Hirshfeld_moment_μB": 0.57, "highest_filled_level": {"over_the_film's_valence_edge_eV": 2.67, "share_on_the_guest": 0.52}, "lowest_empty_level": {"over_the_film's_valence_edge_eV": 4.55, "share_on_the_guest": 0.51}, "atoms_within_3.6_Å_of_the_guest_xyz": "H -0.73 1.18 -0.73; O 1.27 0.76 1.09; O 0.89 -0.57 -2.42; O -2.72 0.04 0.83; H 0.13 2.59 1.18; Si 2.70 0.22 1.55; O -1.39 -1.81 2.18; H -2.49 1.63 -1.53; Si -2.73 -1.50 1.32; O 2.80 -1.39 1.36; Si 0.31 0.62 -3.37; O 0.10 3.41 0.68; Si 0.95 -2.18 -2.61; O 1.85 -2.68 -1.38; O 0.81 2.04 -2.81"}}}, "+1": {"mean_from_its_crystal_eV": {"r²SCAN": 0.57, "r²SCAN+rVV10": 0.44, "PBEsol": 0.62}, "mean_from_the_free_atom_eV": {"r²SCAN": -2.27, "r²SCAN+rVV10": -2.59, "PBEsol": -2.45, "HSE06": -2.37, "DD-PBE0": -2.77}, "r²SCAN_lowest_sites": {"cell 1": {"from_its_crystal_eV": 0.52, "charge_correction_in_that_eV": 0.4, "film's_bonds_changed": {"broken": {"O–H": 1}}, "neighbours_Å": "H 1.51, O 1.79, O 2.06, O 2.17, O 2.17", "guest's_Bader_charge_e": 1.72, "cell's_moment_μB": 0, "atoms_within_3.6_Å_of_the_guest_xyz": "H -0.09 0.80 -1.28; O -0.25 -1.71 0.45; O 2.06 -0.01 0.10; O 0.27 1.37 1.67; O -2.04 0.44 0.59; H 2.46 0.76 -0.35; H -2.14 1.41 0.74; Si -1.60 -2.50 0.83; O -0.15 -0.81 3.08; Si 0.02 2.97 1.26; Si 0.40 0.68 3.20; Si -3.31 -0.39 -0.08; Si 3.18 -1.17 0.58; O -2.85 -1.93 -0.05; O 1.08 3.31 0.12; O -1.52 3.07 0.73"}, "cell 2": {"from_its_crystal_eV": 0.67, "charge_correction_in_that_eV": 0.42, "film's_bonds_changed": "none", "neighbours_Å": "O 2.34", "guest's_Bader_charge_e": 0.89, "cell's_moment_μB": 0, "highest_filled_level": {"over_the_film's_valence_edge_eV": -0.47, "share_on_the_guest": 0.54}, "lowest_empty_level": {"over_the_film's_valence_edge_eV": 5.3, "share_on_the_guest": 0.59}, "atoms_within_3.6_Å_of_the_guest_xyz": "O 0.61 -0.49 -2.20; H -0.21 -0.17 -2.63; O -2.24 -1.43 -0.98; O -2.01 1.78 -0.89; O -0.35 -1.24 2.60; O 0.03 -2.92 0.57; O -1.64 2.31 1.55; H -2.78 -1.99 -0.42; O 2.82 1.85 1.02; O -1.96 0.18 -2.94; Si -0.19 -2.83 2.18"}, "cell 3": {"from_its_crystal_eV": 0.52, "charge_correction_in_that_eV": 0.41, "film's_bonds_changed": "none", "neighbours_Å": "O 2.33, O 2.46", "guest's_Bader_charge_e": 0.87, "cell's_moment_μB": 0, "highest_filled_level": {"over_the_film's_valence_edge_eV": -0.2, "share_on_the_guest": 0.59}, "lowest_empty_level": {"over_the_film's_valence_edge_eV": 5.14, "share_on_the_guest": 0.61}, "atoms_within_3.6_Å_of_the_guest_xyz": "O 1.89 -0.85 1.07; O -1.19 -2.09 -0.51; O -1.12 -1.36 1.91; H -0.71 -2.68 -1.11; H 2.01 -1.71 1.52; O 2.86 1.14 -0.20; O 0.07 3.03 -1.01; O -1.86 2.56 0.61; Si -1.66 -2.60 0.97; Si 3.34 -0.13 0.69; O -3.14 1.04 -1.23; Si -0.57 3.53 0.39"}}}, "+2": {"mean_from_its_crystal_eV": {"r²SCAN": 3.4, "r²SCAN+rVV10": 3.19, "PBEsol": 3.36}, "mean_from_the_free_atom_eV": {"r²SCAN": 0.57, "r²SCAN+rVV10": 0.16, "PBEsol": 0.3, "HSE06": 0.27, "DD-PBE0": -0.5}, "r²SCAN_lowest_sites": {"cell 1": {"from_its_crystal_eV": 3.23, "charge_correction_in_that_eV": 1.58, "film's_bonds_changed": "none", "neighbours_Å": "O 2.00, O 2.08, O 2.10, O 2.10", "guest's_Bader_charge_e": 1.45, "cell's_moment_μB": 1.0, "guest's_Hirshfeld_moment_μB": 0.62, "highest_filled_level": {"over_the_film's_valence_edge_eV": -0.38, "share_on_the_guest": 0.57}, "lowest_empty_level": {"over_the_film's_valence_edge_eV": 1.44, "share_on_the_guest": 0.57}, "atoms_within_3.6_Å_of_the_guest_xyz": "O -0.26 -1.84 0.73; O 0.13 1.17 1.71; O 2.10 -0.01 0.08; O -2.04 0.33 0.39; H 0.39 -2.06 1.42; H -2.15 1.29 0.60; H 2.51 0.73 -0.41; Si -0.08 2.80 1.31; O 0.99 3.09 0.16; Si -1.77 -2.67 0.92; Si 0.14 0.54 3.29; Si -3.32 -0.54 -0.23; O -2.69 -2.04 -0.23; Si 3.11 -1.26 0.61; O -1.62 2.90 0.77; O -0.53 -0.93 3.26; O 0.77 2.46 -2.32"}, "cell 2": {"from_its_crystal_eV": 3.54, "charge_correction_in_that_eV": 1.61, "film's_bonds_changed": "none", "neighbours_Å": "O 2.06, O 2.12, O 2.12, O 2.34", "guest's_Bader_charge_e": 1.46, "cell's_moment_μB": 1.0, "guest's_Hirshfeld_moment_μB": 0.58, "highest_filled_level": {"over_the_film's_valence_edge_eV": -0.26, "share_on_the_guest": 0.51}, "lowest_empty_level": {"over_the_film's_valence_edge_eV": 1.26, "share_on_the_guest": 0.54}, "atoms_within_3.6_Å_of_the_guest_xyz": "O 0.26 1.75 1.06; O -2.05 -0.27 -0.44; O 0.30 1.26 -1.68; O -1.19 -1.07 1.71; H -0.33 1.28 -2.41; O 2.20 -1.56 -0.68; O 2.42 1.59 -0.41; Si -2.60 -1.17 0.87; O 0.52 -1.49 -2.54; Si 1.96 1.49 -1.95; Si 1.81 2.47 0.81; Si -1.16 2.65 1.40; Si -2.78 0.10 -1.93; Si 2.12 -1.34 -2.29; O -2.21 1.63 2.05; H 3.05 -1.67 -0.24; O -1.64 3.11 -0.06"}, "cell 3": {"from_its_crystal_eV": 3.45, "charge_correction_in_that_eV": 1.62, "film's_bonds_changed": "none", "neighbours_Å": "O 1.93, O 2.01, O 2.04", "guest's_Bader_charge_e": 1.47, "cell's_moment_μB": 1.0, "guest's_Hirshfeld_moment_μB": 0.69, "lowest_empty_level": {"over_the_film's_valence_edge_eV": 0.52, "share_on_the_guest": 0.64}, "atoms_within_3.6_Å_of_the_guest_xyz": "O 1.77 -0.57 0.53; O -0.96 -1.54 -0.88; O -1.14 -0.92 1.41; H 2.03 -1.48 0.87; H -0.60 -2.05 -1.65; Si -1.73 -2.20 0.47; O 2.58 1.52 -0.74; Si 3.20 0.32 0.15; Si -1.04 -0.80 3.10; O -1.98 2.92 0.10"}}}, "+3": {"mean_from_its_crystal_eV": {"r²SCAN": 5.79, "r²SCAN+rVV10": 5.51, "PBEsol": 5.62}, "mean_from_the_free_atom_eV": {"r²SCAN": 2.95, "r²SCAN+rVV10": 2.48, "PBEsol": 2.55, "HSE06": 2.26, "DD-PBE0": 0.98}, "r²SCAN_lowest_sites": {"cell 1": {"from_its_crystal_eV": 5.58, "charge_correction_in_that_eV": 3.68, "film's_bonds_changed": "none", "neighbours_Å": "O 1.88, O 1.94, O 1.96, O 1.99, O 2.00", "guest's_Bader_charge_e": 2.09, "cell's_moment_μB": 0, "lowest_empty_level": {"over_the_film's_valence_edge_eV": 1.97, "share_on_the_guest": 0.35}, "atoms_within_3.6_Å_of_the_guest_xyz": "O 1.70 -0.13 0.79; O -0.69 -1.81 0.10; O 0.91 -0.08 -1.74; O -0.94 1.11 1.35; O -1.54 0.89 -0.91; H -1.13 -2.01 -0.75; H 1.70 0.45 -1.91; Si -2.37 1.37 0.49; H -0.84 1.41 2.29; O 1.52 2.45 0.73; O -1.21 -1.08 -2.57; Si 2.34 1.30 1.52; Si 2.78 -1.45 0.42; Si -2.05 0.32 -2.44; Si 0.37 -1.15 -2.97; O 2.09 -2.50 -0.55; O -3.25 0.10 0.84; Si -0.54 -3.25 1.11; O 0.71 -2.88 2.03"}, "cell 2": {"from_its_crystal_eV": 5.98, "charge_correction_in_that_eV": 3.64, "film's_bonds_changed": "none", "neighbours_Å": "O 1.94, O 1.95, O 1.97, O 1.98, O 2.06", "guest's_Bader_charge_e": 2.06, "cell's_moment_μB": 0, "lowest_empty_level": {"over_the_film's_valence_edge_eV": 1.7, "share_on_the_guest": 0.37}, "atoms_within_3.6_Å_of_the_guest_xyz": "O 0.39 1.59 1.03; O 1.49 -1.15 -0.49; O -1.84 -0.41 -0.59; O 0.36 1.09 -1.61; O -0.89 -1.13 1.48; H 2.12 -1.43 0.19; H -0.41 1.46 -2.08; Si -2.41 -1.30 0.75; O 2.56 1.58 -0.44; Si -1.03 2.59 1.34; Si 2.01 1.47 -1.94; O 0.48 -1.56 -2.71; Si 1.94 2.41 0.80; O -2.05 1.53 1.97; Si 1.96 -1.33 -2.21; O -1.46 3.01 -0.14; Si -2.66 0.02 -2.06; O -2.30 1.60 -2.15; Si -0.58 -1.78 3.05"}, "cell 3": {"from_its_crystal_eV": 5.81, "charge_correction_in_that_eV": 3.36, "film's_bonds_changed": {"broken": {"Si–O": 1}, "made": {"Si–O": 1}}, "neighbours_Å": "O 1.75, O 1.93, O 1.93, O 1.94", "guest's_Bader_charge_e": 2.03, "cell's_moment_μB": 0, "lowest_empty_level": {"over_the_film's_valence_edge_eV": 2.4, "share_on_the_guest": 0.33}, "atoms_within_3.6_Å_of_the_guest_xyz": "O -0.31 1.59 -0.66; O -1.24 -0.97 1.11; O 0.71 -1.37 -1.16; O 1.63 0.13 1.06; H 1.76 1.02 1.44; H 0.10 -2.11 -1.36; Si 0.47 2.97 -0.25; Si -1.02 -0.66 2.85; O -0.84 0.92 2.91; Si -1.69 -2.65 0.79; O 0.84 2.84 1.32; Si 2.34 -1.32 -1.82; Si 2.87 -1.08 1.06; O -1.71 -2.91 -0.79; O 3.24 -1.21 -0.50; O 2.28 0.05 -2.65; O 2.09 -2.39 1.52; O 0.29 -1.52 3.17"}}}}, "run_times": ["the guest's starting places, by geometry alone, 3 runs: 14 to 16 s each on 4 vCPUs (Intel Xeon).", "relaxations with a learned potential, and not DFT, 24 runs (118 atoms): 4 to 45 s each on one shared H100.", "relaxations at each charge, in r²SCAN at the searches' cutoff, in our DFT code, 3 runs (118 atoms): 1,382 to 4,766 s each on 8 vCPUs (AMD EPYC, AMD EPYC 9755, Intel Xeon).", "single points in r²SCAN, then r²SCAN+rVV10, then PBEsol, with the search for lower states, in our DFT code, 15 runs (117 to 118 atoms): 43 to 354 s each on 8 vCPUs (AMD EPYC, AMD EPYC 9755, Intel Xeon).", "single points in HSE06, then DD-PBE0, with the search for lower states, in our DFT code, 3 runs (117 atoms): 13 to 15 s each on one H200.", "single points in HSE06, then DD-PBE0, with the search for lower states, in our DFT code, 12 runs (118 atoms): 15 to 72 s each on one H100.", "relaxations of the film with the guest taken out, in r²SCAN at the searches' cutoff, in our DFT code, 3 runs (117 atoms): 345 to 1,707 s each on 4 vCPUs (AMD EPYC, Intel Xeon).", "single points in r²SCAN, with the search for lower states, in our DFT code, 3 runs (117 atoms): 43 to 192 s each on 8 vCPUs (AMD EPYC, Intel Xeon).", "the free atom in r²SCAN, in our DFT code (1 atoms): 166 s on 8 vCPUs (AMD EPYC).", "the free atom in r²SCAN+rVV10, in our DFT code (1 atoms): 173 s on 8 vCPUs (AMD EPYC).", "the free atom in PBEsol, in our DFT code (1 atoms): 154 s on 8 vCPUs (AMD EPYC).", "the free atom in HSE06, in our DFT code (1 atoms): 164 s on 8 vCPUs (AMD EPYC).", "the free atom in DD-PBE0, in our DFT code (1 atoms): 377 s on 8 vCPUs (AMD EPYC).", "the guest's own crystal, relaxed in r²SCAN, in our DFT code (4 atoms): 36 s on 8 vCPUs (AMD EPYC).", "the guest's own crystal, relaxed in r²SCAN+rVV10, in our DFT code (4 atoms): 31 s on 8 vCPUs (AMD EPYC).", "the guest's own crystal, relaxed in PBEsol, in our DFT code (4 atoms): 22 s on 8 vCPUs (AMD EPYC)."]}